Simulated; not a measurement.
{"formula": "TaPd5Pt6", "space_group": "Immm", "property": "relaxed structure and formation energy", "method": {"name": "r²SCAN", "program": "dft", "known_error": "On alloys and other crystals with few anions or none in our tests, it missed measured formation enthalpies by 0.05 eV per atom and volumes by 1.5% on average. Its competing phases and elements may have used any of our builds. Put on one zero, their energies agreed within 0.13 meV per atom in nine of ten, but about one magnetic run in fifty ended in another state."}, "notes": ["A learned potential took the relaxation's first steps, and DFT finished it. No distortion of lower symmetry was looked for, except any that an order of spins or orbitals brings, so the crystal may be unstable against one.", "The values with spin–orbit coupling rest on a further run, with no atom moved. All the others leave it out.", "The hull is built from a list of measured and predicted phases of these elements, in the same method. Most of those were relaxed by a learned potential and then loosely by DFT, which in a few left the potential's cell as it was.", "In our tests the cohesive energies of 22 transition metals missed by 0.4 eV per atom on average, and a compound carries its elements' errors in proportion.", "The states at the Fermi level are averaged over about 0.1 eV.", "A label such as Pd1 counts that element's sites, in the structure's order.", "The formation energy is relative to bcc Ta, fcc Pd (ferromagnetic in r²SCAN, unlike the real metal; the moments lower that metal by about 10 meV per Pd atom) and fcc Pt.", "Our list of phases has no other structure of this formula, so none was compared."], "structure": {"cell": {"a": 3.914, "b": 7.93, "c": 11.762}, "sites": [["Ta", "2a", 0, 0, 0], ["Pd", "2d", 0.5, 0, 0.5], ["Pd", "4i", 0, 0, 0.3363], ["Pd", "4j", 0.5, 0, 0.1658], ["Pt", "4h", 0, 0.2581, 0.5], ["Pt", "8l", 0, 0.2458, 0.1655]], "relaxed_in": "r²SCAN", "before_relaxation": {"source": "a calculated one from the Alexandria database", "space_group": "Immm", "cell": {"a": 3.953, "b": 7.992, "c": 11.849}, "sites": [["Ta", "2a", 0, 0, 0], ["Pd", "2d", 0.5, 0, 0.5], ["Pd", "4i", 0, 0, 0.3362], ["Pd", "4j", 0.5, 0, 0.1657], ["Pt", "4h", 0, 0.2577, 0.5], ["Pt", "8l", 0, 0.2458, 0.1653]]}}, "values": {"formation_energy_eV_per_atom": -0.322, "energy_above_hull_meV_per_atom": 0, "cohesive_energy_eV_per_atom": 5.53, "band_gap_eV": 0.0, "states_at_fermi_level_per_eV_per_atom": 1.05, "unenhanced_sommerfeld_coefficient_mJ_per_K2_per_mol_of_atoms": 2.46, "density_g_per_cm3": 17.14, "volume_Å3_per_atom": 15.21, "magnetic_order": "none", "formation_energy_with_spin_orbit_eV_per_atom": -0.315, "band_gap_with_spin_orbit_eV": 0.0, "states_at_fermi_level_with_spin_orbit_per_eV_per_atom": 1.06, "dimensions_of_bonding": 3, "is_polar": false, "nearest_neighbours_Å": {"Pd–Pt": 2.74, "Ta–Pt": 2.74, "Pd–Pd": 2.75}, "neighbours": {"Ta": "8 Pt (4 at 2.74 and 4 at 2.75 Å) and 4 Pd at 2.76 Å [cuboctahedron]", "Pd1": "4 Pd at 2.75 Å and 8 Pt (4 at 2.80 and 4 at 2.83 Å) [cuboctahedron]", "Pd2": "4 Pd (2 at 2.75 and 2 at 2.80 Å) and 8 Pt (2 at 2.80 and 6 at 2.81 Å) [cuboctahedron]", "Pd3": "8 Pt (2 at 2.74, 4 at 2.76 and 2 at 2.83 Å), 2 Ta at 2.76 Å and 2 Pd at 2.80 Å [cuboctahedron]", "Pt1": "6 Pd (2 at 2.74, 2 at 2.81 and 2 at 2.83 Å), 2 Ta at 2.74 Å and 4 Pt at 2.76 Å [cuboctahedron]", "Pt2": "1 Ta at 2.75 Å, 4 Pt (2 at 2.76 and 2 at 2.79 Å) and 7 Pd at 2.76 to 2.83 Å [cuboctahedron]"}, "shortest_distances_of_other_pairs_Å": {"Ta–Ta": 3.91}, "lowest_mixture_of_other_formulas": [{"formula": "TaPd4Pt4", "space_group": "I4/mmm", "share_of_atoms": 0.445, "formation_energy_eV_per_atom": -0.403, "structure_is_by_analogy": true}, {"formula": "TaPt8", "space_group": "I4/mmm", "share_of_atoms": 0.305, "formation_energy_eV_per_atom": -0.445, "structure_is_by_analogy": true}, {"formula": "Pd7Pt", "space_group": "Fm-3m", "share_of_atoms": 0.25, "formation_energy_eV_per_atom": -0.015, "structure_is_from": "Alexandria"}], "energy_above_that_mixture_meV_per_atom": -3}, "notes_on_the_results": {"notes": ["The relaxed crystal is itself among the listed phases, one from Alexandria.", "No lower state came from starting with parallel or opposed spins."]}, "run_times": {"relaxation_and_ground_state": ["The learned potential PET-MAD, first guess at the structure, which DFT may not use (12 atoms): 12 s on 4 vCPUs (AMD EPYC).", "r²SCAN single point, 19 runs (12 atoms): from 14 s (288 k-points, light settings) to 45 s (189 k-points, spin-polarised, light settings) on 4 vCPUs (AMD EPYC), summing to 8.8 min.", "r²SCAN single point, 3 runs: from 12 s (12 atoms, 540 k-points) to 29 s (24 atoms, 144 k-points, spin-polarised, light settings) on 16 vCPUs (AMD EPYC), summing to 62 s.", "r²SCAN relaxation, 2 runs (12 atoms): 13 s (288 k-points, 5 steps) and 20 s (540 k-points, 4 steps) on 16 vCPUs (AMD EPYC).", "r²SCAN single point with band energies (12 atoms, 288 k-points, bands at 192 k-points): 16 s on 16 vCPUs (AMD EPYC).", "r²SCAN single point with density of states (12 atoms, 128 k-points, 1,024-point k-mesh for the density of states): 14 s on 16 vCPUs (AMD EPYC).", "r²SCAN+SOC single point with density of states (12 atoms, 128 k-points, 1,024-point k-mesh for the density of states): 41 s on 16 vCPUs (AMD EPYC).", "Together these used 80 vCPU-minutes."]}}